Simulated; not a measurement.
{"formula": "Cs2MnTe2", "space_group": "Ibam", "property": "altermagnetism and spin splitting", "method": {"name": "r²SCAN+rVV10", "program": "dft", "known_error": "Its classing of a given order agreed with a second analysis for all 137 antiferromagnets in our tests, so it is as sure as the calculated order and structure."}, "notes": ["The values leave out spin–orbit coupling.", "The remaining notes are on the crystal's structure and ground state.", "Without a U, the gap in r²SCAN+rVV10 of a compound with moments on an open d shell can be several times too narrow.", "With spin–orbit coupling a gap in r²SCAN+rVV10 is usually too narrow, so it needn't be nearer the real one than the gap without.", "r²SCAN+rVV10 can choose the wrong magnetic order, or give one to a crystal that really has none."], "structure": {"cell": {"a": 7.918, "b": 15.237, "c": 7.089}, "sites": [["Cs", "8j", 0.1684, 0.3541, 0], ["Mn", "4a", 0, 0, 0.25], ["Te", "8j", 0.1826, 0.1002, 0]], "relaxed_in": "r²SCAN+rVV10", "starting_structure": "a measured one from the Crystallography Open Database"}, "values": {"is_altermagnet": false, "largest_spin_moment_within_a_sphere_μB": 4.33}, "ground_state": {"method": "r²SCAN+rVV10", "program": "dft", "energy_above_hull_meV_per_atom": 0, "magnetic_order": "antiferromagnetic"}, "notes_on_the_results": {"notes": ["In the calculated order, spins are opposed in all of the Mn–Mn pairs at 3.54 Å. The real crystal's pattern can be another.", "It isn't an altermagnet, since an inversion takes one spin's atoms to the other's, which makes the two spins' bands the same at every k-point. None of the orders that were searched is one."]}}